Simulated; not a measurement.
{"subject": "Segregation of Cl in place of Al to the metastable form of the coincidence interface of IrAl(110) with O-terminated α-quartz SiO2(0001)", "series": ["Guests in place of Al at the metastable form of the coincidence interface of IrAl(110) with O-terminated α-quartz SiO2(0001), in which the guest changes", "Cl in place of Al at the interfaces of IrAl (CsCl type), in which the other material or the faces that meet changes"], "method": "Plane-wave PAW r²SCAN, at a cutoff of 570 eV, with no spin–orbit coupling, zero-point energy or entropy. The periodic cell has 228 sites and one guest for every 1.27 nm² of the interface, 8.5 Å from its images. Its size is fixed, and its second interface, whose atoms are held, is 12.9 Å away across the IrAl. The learned potential PET-MAD proposed forms at the interface from 70 starts. r²SCAN relaxed 7 of those forms, mostly the likeliest to be lowest. The perfect crystal, in a cell of 128 sites, was searched likewise. Throughout, the perfect crystal included, the guest replaces one Al atom. It may prefer another sort of site, which isn't compared here. A guest beside a vacancy wasn't tried, and a large one may lie lower there. Nor was it tried on the sites of the SiO2 or inside that, where it may lie lower. Relaxations ran to 0.015 eV/Å, looser than the program's default, on 3 k-points with a Gaussian smearing of 0.25 eV. Each energy is a single point on 19 k-points, at a smearing of 0.15 eV, with a search for lower electronic states, extrapolated to no smearing. In those the program solves a few k-points and interpolates to the rest, which isn't its default, and the search's trials take a coarser mesh. The other cells' meshes are about as dense. The other methods are such single points on r²SCAN's lowest structures, scaled to their own volume of IrAl: PBEsol (510 eV, lengths × 0.9984) and RPBE (510 eV, lengths × 1.0128). Neighbours are an element's atoms up to 1.25 times as far as its nearest. A segregation energy is a form's energy less that of the guest's lowest form in the perfect crystal, so a negative one means that the interface binds it. The perfect crystal's lowest form was also relaxed in r²SCAN in a cell of 432 sites. That changes its lowest energy by -0.22 eV in r²SCAN, and the segregation energies count from there. PBEsol and RPBE take r²SCAN's change. Whether the guest would dissolve or precipitate isn't tested.", "known_errors": "In our tests on 6 cases at interfaces, twice the area moved the lowest segregation energy by 0.04 eV on average (8% of the mean size, and at most 0.11 eV), and the change in the work of separation by 0.07 eV on average (8% of the mean size, and at most 0.18 eV). Harder searches on other potentials found a form over 0.05 eV lower, in the bulk or at the interface, in none of 20 random cases, and on the faces in 4 of 20. None of those tests had a compound wire or SiO2. Perfect IrAl is barely stable against vacancies, and in r²SCAN slightly unstable. ", "lab_check": "Too few measurements could be compared to pass or fail our segregation energies at interfaces. Against the only one, a loosely measured enthalpy at Al's interface with Al₂O₃, r²SCAN bound the guest too weakly, by 57% of the measured size.", "clean_interface": {"method": "r²SCAN", "surface_cells_of_wire_and_partner": [10, 6], "angle_between_their_shortest_lattice_vectors_deg": 0.0, "wire_strain_percent": 0, "partner_principal_strains_percent": [1.4, -0.6], "wire_thickness_A": 12.9, "partner_thickness_A": 11.5, "wire_atoms_in_a_full_layer": 20, "wire_atoms_added_at_the_interface": 6, "wires_outer_layers": [{"atoms": 6, "spacing_from_the_partners_first_layer_A": 0.52}, {"atoms": 20, "spacing_from_the_partners_first_layer_A": 2.44}], "pairs_across_the_interface": {"Al-O": {"shortest_A": 1.7, "within_2.24_A": {"pairs_per_nm2": 13.4, "mean_A": 1.83}}, "Al-Si": {"shortest_A": 3.05}, "Ir-O": {"shortest_A": 2.27, "within_2.48_A": {"pairs_per_nm2": 0.8, "mean_A": 2.27}}, "Ir-Si": {"shortest_A": 3.68}}, "work_of_separation_J_m2": 6.34, "parted_face": "The faces keep the interface's own arrangement or number of atoms, so they aren't both perfect.", "work_of_adhesion_against_a_perfect_face_J_m2": 5.12, "work_of_parting_one_layer_within_the_wire_J_m2": 3.81, "bonds_that_the_partners_bare_face_formed_A": {"O-O": [1.61, 1.61, 1.61, 1.61, 1.62, 1.62]}, "partner": "Every layer of it has distorted, by 0.19 to 0.88 Å.", "found_by": "learned potentials' searches over translations and the number of the wire's formula units, with the lowest forms relaxed in r²SCAN. The orientation and termination were chosen, and the interface was kept sharp.", "antisites": "The clean interface already has Ir on sites of the crystal's Al (1.3 to 1.4 Å from the plane). Sites here are named by their atoms in the clean cell. So a guest or vacancy in such an atom's place is really on the other sublattice, and its binding includes that antisite's removal, while the other element in its place restores the crystal's order."}, "doubts": ["Some of these results are doubtful; see the notes after them."], "in_the_perfect_crystal": [{"form": "in place of Al", "r²SCAN": {"site_without_the_guest": {"neighbours": "8 Ir at a mean 2.59 Å and 6 Al at a mean 2.99 Å", "Voronoi_volume_A3": 13.4}, "guest_to_neighbours_A": {"Ir": [2.71, 2.71, 2.71, 2.71, 2.71, 2.71, 2.71, 2.71], "Al": [2.97, 2.97, 2.97, 2.97, 2.97, 2.97]}, "guest_Voronoi_volume_A3": 14.7, "largest_move_of_the_host_A": 0.12, "guest_Bader_charge_e": -0.51}}], "at_the_interface": [{"form": "off its site, on the plane, with one Al site left empty 1.8 Å away", "such_places_per_nm2": 0.79, "r²SCAN": {"site_without_the_guest": {"neighbours": "7 Ir at a mean 2.64 Å and 4 Al at a mean 3.07 Å", "Voronoi_volume_A3": 17.5}, "guest_off_that_site_A": 1.82, "guest_to_neighbours_A": {"Ir": [2.38, 2.4], "O": [2.99, 3.04, 3.08, 3.16, 3.3, 3.66], "Al": [3.09, 3.2, 3.29, 3.3, 3.47, 3.8], "Si": [3.18, 3.83]}, "guest_Voronoi_volume_A3": 21.0, "largest_move_of_the_host_A": 0.19, "guest_Bader_charge_e": -0.44, "segregation_energy_eV": -3.83}}, {"form": "off its site, on the plane, with one Al site left empty 1.9 Å away", "such_places_per_nm2": 0.79, "r²SCAN": {"site_without_the_guest": {"neighbours": "6 Ir at a mean 2.58 Å, 5 Al at a mean 3.05 Å and 3 O at a mean 3.64 Å", "Voronoi_volume_A3": 17.2}, "guest_off_that_site_A": 1.87, "guest_to_neighbours_A": {"Ir": [2.34, 2.42], "O": [2.94, 2.95, 3.09, 3.22, 3.4, 3.62], "Si": [3.08, 3.83], "Al": [3.12, 3.17, 3.33, 3.42, 3.54, 3.74]}, "guest_Voronoi_volume_A3": 21.0, "largest_move_of_the_host_A": 0.28, "guest_Bader_charge_e": -0.45, "segregation_energy_eV": -3.61}}, {"form": "off its site, on the plane, with one Al site (the roomiest) left empty 1.9 Å away", "such_places_per_nm2": 0.79, "r²SCAN": {"site_without_the_guest": {"neighbours": "8 Ir at a mean 2.75 Å and 4 Al at a mean 3.12 Å", "Voronoi_volume_A3": 18.0}, "guest_off_that_site_A": 1.86, "guest_to_neighbours_A": {"Ir": [2.39, 2.43], "Al": [2.79, 3.17, 3.21, 3.27], "O": [3.05, 3.08, 3.14, 3.38, 3.38, 3.52, 3.6], "Si": [3.19, 3.92]}, "guest_Voronoi_volume_A3": 21.1, "largest_move_of_the_host_A": 0.24, "guest_Bader_charge_e": -0.48, "segregation_energy_eV": -3.61}}, {"form": "in place of Al, 0.6 Å from the plane", "such_places_per_nm2": 0.79, "r²SCAN": {"site_without_the_guest": {"neighbours": "1 O at a mean 1.94 Å, 4 Ir at a mean 2.65 Å and 3 Al at a mean 2.93 Å", "Voronoi_volume_A3": 16.2}, "guest_off_that_site_A": 1.44, "guest_to_neighbours_A": {"Ir": [2.37, 2.37], "Al": [2.46, 2.98], "O": [2.82, 2.84, 2.94]}, "guest_Voronoi_volume_A3": 18.6, "largest_move_of_the_host_A": 0.72, "guest_Bader_charge_e": -0.57, "segregation_energy_eV": -3.16}}, {"form": "off its site, 0.3 Å from the plane, towards the SiO2, with one Al site left empty 2.8 Å away", "such_places_per_nm2": 0.79, "r²SCAN": {"site_without_the_guest": {"neighbours": "1 O at a mean 1.91 Å and 6 Ir at a mean 2.74 Å", "Voronoi_volume_A3": 15.5}, "guest_off_that_site_A": 2.84, "guest_to_neighbours_A": {"Ir": [2.31, 2.34], "O": [2.78, 2.91, 3.17, 3.19], "Al": [2.99, 3.32, 3.42], "Si": [3.0, 3.51]}, "guest_Voronoi_volume_A3": 19.6, "largest_move_of_the_host_A": 0.67, "guest_Bader_charge_e": -0.41, "segregation_energy_eV": -3.09}}, {"form": "off its site, 0.2 Å from the plane, towards the SiO2, with one Al site left empty 2.9 Å away", "such_places_per_nm2": 0.79, "r²SCAN": {"site_without_the_guest": {"neighbours": "1 O at a mean 1.89 Å and 7 Ir at a mean 2.83 Å", "Voronoi_volume_A3": 15.5}, "guest_off_that_site_A": 2.88, "guest_to_neighbours_A": {"Ir": [2.31, 2.38, 2.53], "O": [2.87, 3.02, 3.13, 3.14, 3.2, 3.56]}, "guest_Voronoi_volume_A3": 19.0, "largest_move_of_the_host_A": 0.64, "guest_Bader_charge_e": -0.33, "segregation_energy_eV": -2.98}}], "lowest_form": {"segregation_energy_eV": {"r²SCAN": -3.83, "PBEsol": -3.11, "RPBE": -3.12}, "agreement": "The methods agree on the sign. In r²SCAN, PBEsol and RPBE the interface binds the guest. They span 0.72 eV, or 19% of the largest."}, "cohesion": {"method": "The cell is parted between its two materials by 13 Å of vacuum, with a dipole correction, and relaxed. The change in the work of separation is the guest's energy on the faces less that in its lowest form at the interface (Rice and Wang's measure), so a positive one strengthens it and a negative one embrittles it. This is ideal brittle parting, with no plasticity, and it matters only as far as the guest gathers there. r²SCAN relaxed 2 of the potential's forms on the faces. The two materials stay joined at the cell's second interface.", "lab_check": "This sort missed its lab check, of the sign of a guest's effect on adhesion. With the guest in the lowest form that counted on either face, r²SCAN (in some cases r²SCAN+rVV10) had the right sign in 12 of 13 cases where it lowers a measured adhesion, and in 6 of 11 where it raises one (3 of 11 before we found values on oxides' faces unsound, and stopped counting them). With the guest kept on the wire's face those were 9 of 13 and 9 of 11. Most of the measurements are loose, and a bare face can be far more reactive than a real one.", "doubts": ["The bare oxygen-rich face is far more reactive than a real one, and the lowest way of pairing its oxygens wasn't searched for.", "Some of these results are doubtful; see the notes after them."], "with_the_guest_on_the_face_of_the_wire": {"form": "2.0 Å beyond the outermost plane of the face of IrAl, with one Al site left empty 5.5 Å away", "r²SCAN": {"site_without_the_guest": {"neighbours": "2 Ir at a mean 2.41 Å and 2 Al at a mean 2.85 Å"}, "guest_off_that_site_A": 5.51, "guest_to_neighbours_A": {"Al": [2.1]}, "largest_move_of_the_host_A": 0.18, "guest_Bader_charge_e": -0.85, "change_in_work_function_eV": 0.56}}, "with_the_guest_on_the_face_of_the_other_material": "No value is given. That parting may be the easier one.", "notes_on_the_results": {"doubts": ["A form on the faces that relaxed about 0.4 eV lower isn't counted, since in it the guest and another defect lie apart.", "In r²SCAN, on the faces, the cell without the guest is magnetic, which may be an artefact.", "The clean IrAl parts more easily within itself, so this isn't where the joint would break, and its own atoms may also gain by staying on the other face.", "So its faces are metastable, and the value of a guest that disturbs them is unsure by up to about 3.0 eV."]}}, "structure": {"about": "The lowest form at the interface, relaxed in r²SCAN, in Å, from the guest outwards. The interface is normal to z.", "cell": [[0.0, 8.467, 0.0], [-14.968, 0.0, 0.0], [-0.596, -0.987, 24.381]], "atoms": "Cl 0.00 0.00 0.00; Ir -1.41 0.99 -1.65; Ir 1.41 1.12 -1.59; O 2.71 -0.82 0.96; O 1.05 -0.01 2.85; O -2.89 -0.62 0.84; Al -2.81 1.21 0.44; O 0.77 -2.43 1.87; Si 1.82 -1.29 2.26; Al 0.18 -3.16 0.45; Al -0.20 3.13 -0.99; O -2.03 1.86 1.82; Al 3.18 0.78 0.41; Ir 2.97 -1.21 -1.28; Al -3.13 -1.15 -0.97; O -0.19 3.55 0.86; Al 0.00 0.91 -3.69; Ir -1.54 -3.13 -1.53; Si -0.95 2.96 2.22; Ir 1.45 -3.32 -1.63; O 0.19 2.42 3.24; Ir 1.51 -1.16 -3.59; Ir -1.51 -1.16 -3.62; Si 0.74 1.09 3.98; O 3.42 1.84 1.73; Si -3.51 -1.27 2.26; O -2.36 -1.77 3.29; Ir -2.94 3.18 -1.35; Al 2.94 3.14 -1.47; Al 2.95 0.97 -3.61; Al -3.05 0.93 -3.56; O 2.87 -1.78 3.39; Al -0.05 -3.26 -3.56; Ir 4.46 1.01 -1.63; Ir -4.56 1.06 -1.46; Ir -1.52 3.02 -3.65; Ir 1.46 3.06 -3.67; O -0.39 0.55 5.00; O -4.27 0.01 2.91; O -1.70 -4.24 2.89; Si -1.84 -3.13 4.04; O 2.09 1.40 4.82; O -4.52 -2.43 1.87; O -0.40 -2.91 4.76; O -2.90 1.36 4.74; Al -3.00 -3.26 -3.64; Al 2.97 -3.28 -3.66; Si 4.42 2.97 2.25; Ir -4.49 -3.25 -1.64; Ir 4.48 -3.29 -1.61; Al -0.03 -1.17 -5.69; Ir 4.46 -1.14 -3.61; Ir -4.54 -1.12 -3.63; Ir 1.48 0.94 -5.77; Ir -1.52 0.95 -5.76; Si -4.34 1.15 4.05; Si -1.78 0.79 5.77; Si 3.31 -3.21 3.99; O 3.57 -4.22 2.75; Ir -5.99 -1.14 -1.23; Al 6.05 -1.06 -1.46; O -4.80 2.54 3.33; Al -5.81 -2.69 0.73; Al -0.03 3.07 -5.72; O 5.73 -2.40 1.94; Al 2.96 -1.16 -5.68; Al -3.00 -1.15 -5.67; O 5.45 3.43 1.02; Ir -4.50 3.08 -3.59; Ir 4.48 3.09 -3.65; O 2.13 -3.76 4.94; Al 5.84 2.93 -0.81; Al 5.70 -3.31 0.51; Al -6.62 0.33 0.69; O 5.96 -0.04 3.02; Si 3.13 0.79 5.89; Al -5.90 3.19 -0.78; Si 0.74 -3.52 5.73; Ir 1.46 -3.29 -5.74; Ir -1.52 -3.29 -5.74; O 5.31 2.46 3.48; O -2.23 -0.62 6.41; O -2.89 -3.63 5.17; O 4.58 0.60 5.21; O 2.67 -0.66 6.43; O -5.80 3.85 1.00; Al -6.01 1.00 -3.58; Al 6.00 0.99 -3.62; Al 2.97 3.08 -5.70; Al -3.02 3.07 -5.68; Si -6.06 2.96 2.38; O -6.72 1.59 1.88; Si 5.73 1.07 4.17; O 0.30 3.51 6.33; O -6.96 -1.19 1.64; Ir 4.47 0.96 -5.74; Ir -4.50 0.97 -5.73; O 4.67 -3.00 4.84; O -1.62 1.87 6.96; Si 6.74 -1.41 2.67; O 0.93 -2.51 6.97; O -5.38 0.65 5.20; Al 5.98 -3.27 -3.58; Ir 7.48 1.12 -1.55; Al -6.03 -3.27 -3.57; Si 1.78 -1.30 7.61; Al -0.01 0.96 -7.88; Ir 4.48 -3.27 -5.74; Ir -4.51 -3.27 -5.73; Ir 1.48 -1.17 -7.83; Ir -1.51 -1.15 -7.83; O 3.22 1.77 7.18; O -5.47 -3.20 5.00; Si -0.60 2.96 7.56; Si -4.26 -3.48 6.02; Ir 7.38 -3.34 -1.45; O 0.81 -0.20 8.24; Al 5.96 -1.15 -5.69; Si -3.09 -1.19 7.66; Al -5.98 -1.15 -5.70; Ir 7.48 -1.14 -3.65; Al 2.96 0.97 -7.86; Al -3.02 0.96 -7.88; O -4.15 -2.26 7.07; Al -0.03 -3.27 -7.88; Ir 1.47 3.08 -7.83; Ir -1.51 3.06 -7.84; O -6.98 3.98 3.24; O 7.09 1.31 4.97; O -7.57 -2.02 4.01; Al -6.01 3.09 -5.66; Al 5.99 3.09 -5.69; Ir 7.45 3.11 -3.63; Si 5.58 -3.47 6.09; Si -6.96 -3.44 4.47; Al 2.97 -3.27 -7.86; O -4.59 3.64 6.86; Al -3.00 -3.26 -7.86; O 0.28 2.29 8.73; Ir 4.47 -1.15 -7.80; Ir -4.49 -1.15 -7.81; Si -6.76 0.83 6.01; O 4.87 3.74 6.79; O -3.88 0.03 8.33; O -2.16 -1.89 8.77; Si 4.00 2.98 7.89; O -1.38 -4.27 8.19; O 2.73 -1.87 8.80; O 5.74 -2.25 7.13; Ir 7.47 0.96 -5.74; Si 0.48 0.85 9.44; Ir 4.47 3.08 -7.81; Ir -4.51 3.10 -7.81; O 7.04 -3.98 5.64; Al -5.98 0.98 -7.84; Al 5.97 0.98 -7.85; O -7.23 -0.53 6.76; O -6.61 1.97 7.14; Ir 7.47 -3.26 -5.74; Al 0.01 -1.16 -9.98; Ir 1.47 0.97 -9.93; Ir -1.51 0.95 -9.96; O 2.98 -4.48 8.61; Si -5.66 3.01 7.90; Si -2.00 -3.38 9.38; O 5.75 -0.07 8.51; O -0.76 0.34 10.30; Si 6.71 -1.17 7.83; Al 5.97 -3.26 -7.84; Al -6.01 -3.26 -7.86; Al 2.99 -1.15 -9.94; Al -0.02 3.07 -10.04; Al -2.98 -1.18 -10.02; Ir -1.49 -3.28 -9.93; Si 2.92 -3.23 9.64; Ir 1.48 -3.29 -9.96; O 5.03 2.42 9.01; O -4.93 2.26 9.12; Si -4.52 0.78 9.60; O 1.74 1.02 10.48; Al -3.02 3.10 -9.90; Al 2.99 3.06 -9.95; Ir 7.46 -1.14 -7.80; Ir 4.47 0.97 -9.92; Ir -4.49 0.96 -9.93; Si 5.51 1.03 9.66; O -3.38 -4.01 9.87; Ir 7.48 3.09 -7.79; O -1.05 -3.30 10.72; Ir 4.47 -3.26 -9.90; Ir -4.52 -3.23 -9.91; O 1.74 -3.48 10.72; O -3.50 0.95 10.88; Al -6.01 -1.13 -9.89; Al 5.98 -1.16 -9.92; O -6.64 -4.33 8.53; O 4.39 0.57 10.81; O -5.75 -0.06 10.20; O 4.30 -3.14 10.51; O -7.39 -1.89 9.00; Al 5.97 3.10 -9.89; Al 2.62 0.08 11.70; Al -5.99 3.08 -9.97; Al -0.67 0.09 12.03; Ir 1.60 -0.90 -11.92; Ir -1.40 -1.07 -11.97; Si -6.93 -3.26 9.68; Ir 7.48 0.99 -9.87; Ir -1.66 3.30 -11.92; Ir 1.59 3.15 -11.97; Al -2.98 0.86 -12.08; O -5.69 -3.31 10.78; O 6.87 1.18 10.54; Ir 4.51 -1.03 -11.90; Al -3.97 -4.05 11.49; Ir -4.64 -0.98 -11.91; Ir 7.47 -3.27 -9.92; Al -0.58 -4.33 12.10; Al 2.94 -3.22 -12.12; Ir -4.44 3.29 -11.90; Ir 4.56 3.33 -11.90; O 6.91 -3.71 10.81; Al -6.85 0.19 11.52; Al 5.95 1.01 -12.04; Al 5.32 -4.08 11.68; Al -6.09 -3.26 -12.16; Ir 7.51 -0.90 -11.88; Ir 7.41 3.21 -11.90"}, "notes_on_the_results": {"doubts": ["The clean interface is only metastable. ", "In r²SCAN, at the interface, the cell without the guest is magnetic, which may be an artefact."]}, "run_times": ["relaxations with the learned potential PET-MAD, which propose the guest's sites, 3 runs (128 to 228 atoms): 54 to 736 s each on 16 vCPUs (AMD EPYC, Intel Xeon).", "r²SCAN relaxation, 3 runs (128 atoms): 139 to 220 s each on 8 vCPUs (AMD EPYC, Intel Xeon).", "r²SCAN single point, with a search for lower electronic states, in the DFT code, 3 runs (128 to 228 atoms): 34 to 249 s each on one H200.", "r²SCAN single point, with a search for lower electronic states, in the DFT code, 2 runs (128 atoms): 317 to 322 s each on 16 vCPUs (AMD EPYC).", "PBEsol stresses of the perfect crystal, for its lattice, in the DFT code (2 atoms): 8 s on 16 vCPUs (AMD EPYC).", "PBEsol single point, with a search for lower electronic states, in the DFT code, 2 runs (128 atoms): 96 to 143 s each on 16 vCPUs (AMD EPYC).", "RPBE stresses of the perfect crystal, for its lattice, in the DFT code (2 atoms): 8 s on 16 vCPUs (AMD EPYC).", "RPBE single point, with a search for lower electronic states, in the DFT code (128 atoms): 121 s on 16 vCPUs (AMD EPYC).", "RPBE single point, with a search for lower electronic states, in the DFT code, 3 runs (128 to 228 atoms): 27 to 86 s each on one H200.", "r²SCAN relaxation, 2 runs (228 atoms): 20 to 34 s each on one H200.", "r²SCAN relaxation, 15 runs (228 atoms): 220 to 1,204 s each on 16 vCPUs (AMD EPYC, AMD EPYC 9755, Intel Xeon).", "r²SCAN single point, with a search for lower electronic states, in the DFT code, 6 runs (228 atoms): 563 to 1,620 s each on 32 vCPUs (AMD EPYC, Intel Xeon).", "PBEsol single point, with a search for lower electronic states, in the DFT code (228 atoms): 373 s on 32 vCPUs (Intel Xeon).", "PBEsol single point, with a search for lower electronic states, in the DFT code, 2 runs (228 atoms): 28 to 55 s each on one H200.", "RPBE single point, with a search for lower electronic states, in the DFT code (228 atoms): 477 s on 32 vCPUs (Intel Xeon).", "r²SCAN single point, with a search for lower electronic states, in the DFT code, 4 runs (128 to 432 atoms): 43 to 120 s each on one H100.", "PBEsol single point, with a search for lower electronic states, in the DFT code (228 atoms): 60 s on one H100.", "RPBE single point, with a search for lower electronic states, in the DFT code (228 atoms): 78 s on one H100.", "r²SCAN relaxation (432 atoms): 20 s on one H100."]}